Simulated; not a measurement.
{"formula": "C13H11N3O3", "space_group": "Pc", "property": "effective masses", "method": {"name": "r²SCAN+rVV10 without spin–orbit coupling or phonons, as the bare bands' conductivity masses, averaged over each edge's carriers at 300 K", "program": "The DFT code and BoltzTraP2 26.3.1"}, "notes": ["A carrier's mass is the harmonic mean over directions.", "The distance to the next band is the least at one k-point, among the states within 0.1 eV of the edge.", "Coordinates of k are in the reciprocal axes of the conventional cell."], "caution": "Some of these results are doubtful; see the notes after them.", "structure": {"cell": {"a": 5.001, "b": 9.683, "c": 11.512, "beta": 90.5}, "sites": [["C", "2a", 0, 0.0014, 0], ["C", "2a", 0.0267, 0.4489, 0.5053], ["C", "2a", 0.0557, 0.4796, 0.1125], ["C", "2a", 0.0919, 0.1801, 0.8569], ["C", "2a", 0.1941, 0.0553, 0.0718], ["C", "2a", 0.1956, 0.3385, 0.4805], ["C", "2a", 0.2613, 0.4797, 0.689], ["C", "2a", 0.2902, 0.2323, 0.9272], ["C", "2a", 0.3448, 0.1709, 0.0359], ["C", "2a", 0.3965, 0.3009, 0.558], ["C", "2a", 0.4322, 0.3723, 0.6621], ["C", "2a", 0.8817, 0.3678, 0.1443], ["C", "2a", 0.9483, 0.0637, 0.8924], ["H", "2a", 0.049, 0.2272, 0.7736], ["H", "2a", 0.1668, 0.282, 0.4001], ["H", "2a", 0.2391, 0.0073, 0.1547], ["H", "2a", 0.285, 0.4647, 0.2704], ["H", "2a", 0.4015, 0.3218, 0.8998], ["H", "2a", 0.5262, 0.2155, 0.5361], ["H", "2a", 0.5926, 0.3432, 0.7209], ["H", "2a", 0.569, 0.176, 0.1878], ["H", "2a", 0.7385, 0.4374, 0.9607], ["H", "2a", 0.9066, 0.3217, 0.2304], ["H", "2a", 0.8876, 0.0884, 0.5262], ["O", "2a", 0.645, 0.1051, 0.3416], ["O", "2a", 0.694, 0.0699, 0.7257], ["O", "2a", 0.8396, 0.4846, 0.4265], ["N", "2a", 0.538, 0.2209, 0.108], ["N", "2a", 0.6971, 0.325, 0.0735], ["N", "2a", 0.7521, -0.0077, 0.3163]], "relaxed_in": "r²SCAN+rVV10", "starting_structure": "a measured one from the Crystallography Open Database"}, "values": {"electron_mass_mₑ": 2.4, "electron_masses_by_direction_mₑ": {"at 24° from the normal to the bc plane": 1.2, "along [10−1]": 3.3, "along b": 6.8}, "electron_density_of_states_mass_mₑ": 2.4, "effective_density_of_conduction_states_at_300_K_per_cm3": 9.4e+19, "conduction_bottom_at": "zone-boundary point k = (0.5, 0, 0)", "distance_to_the_next_conduction_band_eV": 0.01, "hole_mass_mₑ": 9.7, "hole_masses_by_direction_mₑ": {"at 24° from [101]": 6.8, "along b": 8.3, "at 19° from [10−1]": 25}, "hole_density_of_states_mass_mₑ": 9.3, "effective_density_of_valence_states_at_300_K_per_cm3": 7.1e+20, "valence_top_at": "Γ", "distance_to_the_next_valence_band_eV": 0.0}, "ground_state": {"method": "r²SCAN+rVV10", "program": "dft", "energy_above_hull_meV_per_atom": 341, "magnetic_order": "none"}, "notes_on_the_results": {"notes": ["The remaining notes are on the crystal's structure and ground state.", "Its volume ends 8% smaller than in the measured structure from which it began. The calculation leaves out thermal and zero-point expansion.", "In our tests on crystals of molecules, so narrow a gap in r²SCAN+rVV10 was typically 25 to 40% narrower than HSE06's, which may itself be too narrow."], "on_the_method": {"known_error": "We have no test on crystals of molecules or on bands as narrow as its holes', whose masses depend strongly on the functional, and whose real carriers often hop as small polarons."}}, "run_times": {"this_property": ["r²SCAN+rVV10 single point with band energies, 6 runs (60 atoms, 16 k-points): from 11 s (bands at 5 k-points) to 1.8 min (bands at 320 k-points) on 16 vCPUs (Intel Xeon), summing to 6.5 min.", "BoltzTraP2, band interpolation and Boltzmann transport (60 atoms, 4 bands, 447 irreducible k-points): 11 s on 4 vCPUs (Intel Xeon).", "Together these used 1.8 vCPU-hours."]}}